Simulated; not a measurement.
{"formula": "Rb2(OH)Br", "space_group": "P2_1/m", "property": "point defect", "of": {"defect": "F on O's site"}, "method": {"name": "HSE06 supercell at one k-point, with the atoms held where r²SCAN+rVV10 left them after a search in PBEsol, and corrected for its size", "program": "VASP 6.6.1, with our DFT code for the band gap and the permittivities, and pydefect 0.10.1 for the correction"}, "notes": ["Charges from +1 to −1 were calculated, in a supercell of 50 atoms whose images lie 10.3 Å apart. There, at one mean-value k-point, away from Γ, VASP relaxed eleven defect structures with PBEsol, and then, with r²SCAN+rVV10, the best at each charge that the defect held. A relaxation stops, often at its first step in the second functional, once it is predicted to gain under 4 meV more in the first or 8 meV in the second, and that gain is counted. One that runs out of steps may have up to 50 meV left. The size correction (after Kumagai and Oba) uses a static permittivity of 4.9 to 6.2 by axis.", "Only the nearest neighbours are listed, so longer bonds may be left out.", "The remaining notes are on the crystal's structure and ground state.", "The gap in r²SCAN+rVV10 is typically 20 to 30% too narrow, by our tests."], "caution": "Some of these results are doubtful; see the notes after them.", "structure": {"cell": {"a": 6.848, "b": 4.43, "c": 8.845, "beta": 108.38}, "sites": [["Rb", "2e", 0.207, 0.25, 0.3831], ["Rb", "2e", 0.2175, 0.25, 0.9643], ["O", "2e", 0.808, 0.25, 0.8291], ["H", "2e", 0.6595, 0.25, 0.7886], ["Br", "2e", 0.6764, 0.25, 0.3016]], "relaxed_in": "r²SCAN+rVV10", "starting_structure": "a calculated one from the Materials Project"}, "values": {"host_band_gap_eV": 5.05, "stable_charges": [1, -1], "transition_levels": [{"charges": "+1/-1", "above_valence_band_eV": 3.86, "below_conduction_band_eV": 1.19}]}, "ground_state": {"method": "r²SCAN+rVV10", "program": "our DFT code", "energy_above_hull_meV_per_atom": 9, "magnetic_order": "none"}, "notes_on_the_results": {"notes": ["VASP then ran HSE06 on three of the defect's structures and on the perfect cell, with the atoms held. Those are the states that were stable in r²SCAN or might become so, and the hybrid hasn't tested any other charge. The valence-band top is the perfect cell's highest level, moved by r²SCAN's step from its k-point to the true top, and the gap of 5.0 eV is HSE06's by our DFT code.", "As the Fermi level rises through the gap, the defect's charge goes from +1 to −1. (+1/−1) lies 3.86 eV above the valence-band top and 1.19 eV below the conduction-band bottom. It takes more than one electron at once (negative U), and there the charge 0 lies 0.37 eV higher.", "Counting from the valence-band top, the study from r²SCAN+rVV10's energies, in the same gap, has (+1/−1) at 3.68 eV.", "At a charge of +1, it has 1 H at 1.00 Å, where O had 1 H at 0.97 Å, and lies 0.5 Å off the site, and one H atom has moved 0.7 Å away from the defect's site. At a charge of −1, it has 4 Rb at 2.54 to 2.82 Å and 1 H at 2.84 Å, where O had 1 H at 0.97 Å and 2 Rb at 2.68 to 2.91 Å, and lies 1.1 Å off the site, and one H atom has moved 1.2 Å away from the defect's site.", "HSE06 often makes so wide a gap too narrow, by a few tenths of an eV or, in the widest, by over 2 eV, so levels may lie further from one edge or both than is given, and one just inside the true gap may be missed."], "on_the_method": {"known_error": "Twenty donors' levels were 0.13 eV from measured ones on average, but the eight deeper than 0.1 eV were 0.3 off and the worst 1.2."}}, "run_times": {"this_property": ["Our DFT code, r²SCAN single point, 2 runs (10 atoms): 7 s (36 k-points) and 13 s (144 k-points) on 4 vCPUs (AMD EPYC).", "Our DFT code, r²SCAN single point with band energies (10 atoms, 36 k-points, bands at 96 k-points): 9 s on 16 vCPUs (AMD EPYC).", "Our DFT code, r²SCAN single point with band energies (10 atoms, 36 k-points, bands at 37 k-points): 7 s on 4 vCPUs (AMD EPYC).", "Our DFT code, HSE06 single point with band energies (10 atoms, 30 k-points, bands at 3 k-points): 73 s on 16 vCPUs (Intel Xeon).", "Our DFT code, r²SCAN single point with band energies (10 atoms, 80 k-points, bands at 4 k-points): 9 s on 4 vCPUs (Intel Xeon).", "Our DFT code, r²SCAN DFPT Γ-point phonons, permittivity and Born charges with their ground state (10 atoms, 36 k-points, further k-points of its own for the field's response): 23 s on 16 vCPUs (Intel Xeon).", "pydefect, finite-size charge corrections, 12 runs: 2 to 4 s each on 4 vCPUs (AMD EPYC), summing to 32 s.", "Its runs, timed or not, include those on the perfect crystal, and the semilocal search for the defect's structures."]}}